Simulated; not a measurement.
{"material": "monolayer arsenene on Ti(10-11)", "family": "contacts to monolayer semiconductors", "design": {"channel": "arsenene", "contact": "Ti", "face": "(10-11)"}, "method": "r²SCAN+rVV10 with PAW at 420 eV and 0.1 eV of Gaussian smearing relaxes one sheet on a slab at least 6.5 Å thick, from a structure that the learned potential PET-MAD has chosen and relaxed. A metal's values are the mean of two thicknesses. The free sheet's band edges are HSE06's, with spin–orbit shifts from r²SCAN in VASP.", "check_against_measurements": {"summary": "Against published spectra of 18 monolayers on clean conductors (such as those of Bruix et al.), hole barriers were 0.20 eV off (root mean square, and 0.64 at worst), and the change from one channel to another 0.13 eV off, while three monolayer transistors' electron barriers (Xing et al. and Liu et al.) were 0.16 to 0.63 eV under the calculated ones. The change from one contact to another is much less sure: in those spectra it was 0.23 eV off, no better than predicting no change (0.20), and in devices, mostly of thicker flakes that were calculated as one sheet, it was 0.34 eV off against 0.42, a gain that rests on one laboratory's series, with only 5 of 14 large calculated changes measured at half their size or more. One more measured contact gave no result, as its relaxation didn't settle. A later comparison, with one spectrum each of MoSSe, WSSe, PtTe₂, phosphorene, arsenene and PbI₂ (such as that of Sakano et al.), was worse: their hole barriers were 0.38 eV off (0.73 for phosphorene), and a change of channel 0.41 eV, against 0.73 for predicting none. Beyond those, only the dichalcogenides of Mo and W, PtSe₂, InSe and GaSe were compared. The other properties, the metallic compounds and most of the other contacts weren't.", "properties": {"electron barrier": {"bar": "missed, with an error of 0.23 eV in a change of contact in spectra, against 0.20 for predicting no change, though it met the bar in devices and, over all the spectra, for a change of channel", "least_change_taken_as_resolved": "0.45 eV"}, "hole barrier": {"bar": "missed, with an error of 0.23 eV in a change of contact in spectra, against 0.20 for predicting no change, though it met the bar in devices and, over all the spectra, for a change of channel", "least_change_taken_as_resolved": "0.45 eV"}}, "failed": {"a barrier's change between two contacts, against spectra": "an error in a change of 0.23 eV, against a bar of 0.40 and 0.20 for predicting no change, though it beat that against devices"}}, "no_result": "The atoms were still rearranging after 50 steps of relaxation.", "run_times": ["starting structure from the learned potential PET-MAD, 2 runs (108 to 128 atoms): 154 to 155 s each on 16 vCPUs (AMD EPYC).", "r²SCAN+rVV10 relaxation in our DFT code, 6 runs (108 to 128 atoms): 2,979 to 5,410 s each on 60 vCPUs (AMD EPYC, Intel Xeon).", "r²SCAN+rVV10 single point in our DFT code (128 atoms): 344 s on 60 vCPUs (AMD EPYC).", "r²SCAN+rVV10 single points on the whole and its two parts in our DFT code (128 atoms): 661 s on 60 vCPUs (AMD EPYC)."]}